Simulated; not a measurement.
{"formula": "CaLaPtGe2", "space_group": "C2/m", "property": "relaxed structure and formation energy", "method": {"name": "r²SCAN", "program": "dft", "known_error": "On alloys and other crystals with few anions or none in our tests, it missed measured formation enthalpies by 0.05 eV per atom and volumes by 1.5% on average. Its competing phases and elements may have used any of our builds. Put on one zero, their energies agreed within 0.13 meV per atom in nine of ten, but about one magnetic run in fifty ended in another state."}, "notes": ["The values with spin–orbit coupling rest on a further run, with no atom moved. All the others leave it out.", "The hull is built from a list of measured and predicted phases of these elements, in the same method. Most of those were relaxed by a learned potential and then loosely by DFT, which in a few left the potential's cell as it was.", "In our tests the cohesive energies of 22 transition metals missed by 0.4 eV per atom on average, and a compound carries its elements' errors in proportion.", "The states at the Fermi level are averaged over about 0.1 eV.", "A label such as Ge1 counts that element's sites, in the structure's order.", "The formation energy is relative to fcc Ca, double hcp La, fcc Pt and diamond Ge.", "Our list of phases has no other structure of this formula, so none was compared."], "caution": "Some of these results are doubtful; see the notes after them.", "values": {"formation_energy_eV_per_atom": -1.03, "energy_above_hull_meV_per_atom": 0, "cohesive_energy_eV_per_atom": 4.92, "band_gap_eV": 0.0, "states_at_fermi_level_per_eV_per_atom": 0.43, "unenhanced_sommerfeld_coefficient_mJ_per_K2_per_mol_of_atoms": 1.02, "density_g_per_cm3": 7.27, "volume_Å3_per_atom": 23.71, "magnetic_order": "none", "formation_energy_with_spin_orbit_eV_per_atom": -1.022, "band_gap_with_spin_orbit_eV": 0.0, "states_at_fermi_level_with_spin_orbit_per_eV_per_atom": 0.43, "dimensions_of_bonding": 3, "is_polar": false, "nearest_neighbours_Å": {"Ge–Ge": 2.48, "Pt–Ge": 2.51, "Ca–Pt": 3.08, "La–Ge": 3.17}, "neighbours": {"Ca": "2 Pt at 3.08 Å, 6 Ge at 3.09 to 3.28 Å and 3 Ca (1 at 3.70 and 2 at 3.82 Å)", "La": "7 Ge at 3.17 to 3.35 Å and 4 Pt (1 at 3.19, 2 at 3.24 and 1 at 3.35 Å)", "Pt": "3 Ge (2 at 2.51 and 1 at 2.55 Å), 2 Ca at 3.08 Å and 4 La (1 at 3.19, 2 at 3.24 and 1 at 3.35 Å)", "Ge1": "1 Ge at 2.48 Å, 2 Pt at 2.51 Å, 1 Ca at 3.09 Å and 5 La (1 at 3.17, 2 at 3.25 and 2 at 3.35 Å)", "Ge2": "1 Pt at 2.55 Å, 1 Ge at 2.59 Å (Pt–Ge–Ge 108°), 5 Ca (2 at 3.13, 2 at 3.14 and 1 at 3.28 Å) and 2 La at 3.28 Å"}, "shortest_distances_of_other_pairs_Å": {"Ca–La": 3.87}, "lowest_mixture_of_other_formulas": [{"formula": "Ca3PtGe3", "space_group": "C2/m", "share_of_atoms": 0.35, "formation_energy_eV_per_atom": -0.868, "structure_is_by_analogy": true}, {"formula": "LaPtGe", "space_group": "I4_1md", "share_of_atoms": 0.35, "formation_energy_eV_per_atom": -1.206, "structure_is_from": "the Materials Project"}, {"formula": "Ca3La2Ge4", "space_group": "P2_1/c", "share_of_atoms": 0.15, "formation_energy_eV_per_atom": -0.897, "structure_is_from": "Alexandria"}, {"formula": "La3Pt2Ge4", "space_group": "C2/m", "share_of_atoms": 0.15, "formation_energy_eV_per_atom": -1.111, "structure_is_by_analogy": true}], "energy_above_that_mixture_meV_per_atom": -3}, "structure": {"cell": {"a": 11.084, "b": 4.356, "c": 11.511, "beta": 121.44}, "sites": [["Ca", "4i", 0.1958, 0, 0.1017], ["La", "4i", 0.0548, 0, 0.3469], ["Pt", "4i", 0.25, 0, 0.6874], ["Ge", "4i", 0.3712, 0, 0.4159], ["Ge", "4i", 0.4964, 0, 0.1105]], "relaxed_in": "r²SCAN", "before_relaxation": {"source": "a calculated one from the Open Quantum Materials Database", "space_group": "C2/m", "cell": {"a": 10.819, "b": 4.493, "c": 10.931, "beta": 119.07}, "sites": [["Ca", "4i", 0.1866, 0, 0.1107], ["La", "4i", 0.0118, 0, 0.3259], ["Pt", "4i", 0.2665, 0, 0.6611], ["Ge", "4i", 0.3564, 0, 0.4448], ["Ge", "4i", 0.4854, 0, 0.1119]]}}, "notes_on_the_results": {"notes": ["DFT reaches this structure both by itself and after a learned potential has taken the relaxation's first steps. No distortion of lower symmetry was looked for, except any that an order of spins or orbitals brings, so the crystal may be unstable against one.", "The crystal's relaxation moved far from the starting structure.", "No lower state came from starting with parallel spins."]}, "run_times": {"relaxation_and_ground_state": ["The learned potential PET-MAD, first guess at the structure, which DFT may not use (10 atoms): 13 s on 4 vCPUs (AMD EPYC).", "r²SCAN single point, 3 runs (10 atoms): from 13 s (128 k-points, light settings) to 18 s (50 k-points, spin-polarised) on 4 vCPUs (AMD EPYC), summing to 49 s.", "r²SCAN single point, 3 runs (10 atoms): from 10 s (128 k-points, spin-polarised, light settings) to 14 s (450 k-points) on 16 vCPUs (AMD EPYC), summing to 36 s.", "r²SCAN relaxation, 2 runs (10 atoms): 14 s (200 k-points, 5 steps) and 15 s (100 k-points, 8 steps) on 16 vCPUs (AMD EPYC).", "r²SCAN single point with band energies (10 atoms, 240 k-points, bands at 278 k-points): 29 s on 16 vCPUs (AMD EPYC).", "r²SCAN single point with density of states (10 atoms, 100 k-points, 800-point k-mesh for the density of states): 22 s on 16 vCPUs (AMD EPYC).", "r²SCAN+SOC single point with density of states (10 atoms, 100 k-points, 800-point k-mesh for the density of states): 56 s on 16 vCPUs (AMD EPYC).", "Together these used 50 vCPU-minutes."]}}